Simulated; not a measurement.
{"formula": "ZnMn3O10", "space_group": "P1", "property": "electric field gradients and quadrupole couplings", "method": {"name": "r²SCAN+U+rVV10 (U = 1.7 eV on Mn)", "program": "dft", "known_error": "In our tests on 74 crystals, none a known magnet or with a U, 83 quadrupole couplings lay typically 10% from the measured ones, but small ones can be far off, and in four salts with nearly degenerate d orbitals Fe's Mössbauer splittings were mostly 1.6 to 3 times too large."}, "notes": ["The gradients are for atoms at rest. Vzz is the tensor's principal value of largest size. A coupling is the size of eQVzz/h, for the isotope's tabulated quadrupole moment Q (Stone, IAEA, INDC(NDS)-0833, 2021). A site's number counts its element's sites in the structure's order.", "The gradients are those of the magnetic state, whose order, uneven filling of the orbitals or slight distortion can give a site a gradient or an asymmetry that the structure's symmetry forbids. Where it makes a site's atoms differ, the largest is given. An NQR line leaves out the hyperfine field of that order, which would split it.", "The remaining notes are on the crystal's structure and ground state.", "In our tests on oxides, the gap in r²SCAN with a U missed measured ones by 0.5 eV on average, and was about as often too wide as too narrow.", "r²SCAN+U+rVV10 can choose the wrong magnetic order, or give one to a crystal that really has none."], "caution": "The crystal's structure or ground state is in some doubt; see the notes after the results.", "structure": {"cell": {"a": 7.561, "b": 7.563, "c": 7.864, "alpha": 66.36, "beta": 84, "gamma": 60.14}, "sites": [["Zn", "1a", 0, 0, 0], ["Zn", "1a", 0.0608, 0.7877, 0.4362], ["Mn", "1a", 0.1732, 0.1779, 0.2187], ["Mn", "1a", 0.3161, 0.4654, 0.218], ["Mn", "1a", 0.4585, 0.7504, 0.2181], ["Mn", "1a", 0.6027, 0.0358, 0.2186], ["Mn", "1a", 0.7449, 0.3222, 0.2169], ["Mn", "1a", 0.8882, 0.6086, 0.2175], ["O", "1a", 0.0656, 0.7022, 0.0722], ["O", "1a", 0.0755, 0.3953, 0.7188], ["O", "1a", 0.1438, 0.3548, 0.3521], ["O", "1a", 0.2205, 0.0148, 0.0738], ["O", "1a", 0.2599, 0.6789, 0.7092], ["O", "1a", 0.3125, 0.6125, 0.3637], ["O", "1a", 0.3465, 0.2893, 0.0866], ["O", "1a", 0.4262, 0.9237, 0.3532], ["O", "1a", 0.4422, 0.5517, 0.7281], ["O", "1a", 0.4865, 0.5808, 0.083], ["O", "1a", 0.574, 0.2075, 0.3518], ["O", "1a", 0.6349, 0.8626, 0.084], ["O", "1a", 0.7151, 0.4965, 0.3494], ["O", "1a", 0.7482, 0.1735, 0.0719], ["O", "1a", 0.8025, 0.0525, 0.7255], ["O", "1a", 0.8138, 0.895, 0.7103], ["O", "1a", 0.8419, 0.7702, 0.3636], ["O", "1a", 0.9176, 0.4325, 0.0829], ["O", "1a", 0.9638, 0.3237, 0.7213], ["O", "1a", 0.9953, 0.0859, 0.3631]], "relaxed_in": "r²SCAN+U+rVV10 (U = 1.7 eV on Mn)", "starting_structure": "a calculated one from the Alexandria database"}, "values": {"sites": {"Zn1": {"Vzz_1e21_V_per_m2": 13.3, "asymmetry": 0.06, "isotope": "67Zn", "quadrupole_coupling_size_MHz": 39.1, "highest_NQR_line_MHz": 11.7}, "Zn2": {"Vzz_1e21_V_per_m2": 13.0, "asymmetry": 0.02, "isotope": "67Zn", "quadrupole_coupling_size_MHz": 38.5, "highest_NQR_line_MHz": 11.5}, "Mn1": {"Vzz_1e21_V_per_m2": 1.85, "asymmetry": 0.77, "Vzz_axis": "at 62° to its shortest bond (to O)", "isotope": "55Mn", "quadrupole_coupling_size_MHz": 14.8, "highest_NQR_line_MHz": 4.05}, "Mn2": {"Vzz_1e21_V_per_m2": 1.77, "asymmetry": 0.7, "Vzz_axis": "at 64° to its shortest bond (to O)", "isotope": "55Mn", "quadrupole_coupling_size_MHz": 14.1, "highest_NQR_line_MHz": 3.92}, "Mn3": {"Vzz_1e21_V_per_m2": 1.74, "asymmetry": 0.79, "Vzz_axis": "at 62° to its shortest bond (to O)", "isotope": "55Mn", "quadrupole_coupling_size_MHz": 13.9, "highest_NQR_line_MHz": 3.81}, "Mn4": {"Vzz_1e21_V_per_m2": 1.63, "asymmetry": 0.76, "Vzz_axis": "at 62° to its shortest bond (to O)", "isotope": "55Mn", "quadrupole_coupling_size_MHz": 13.0, "highest_NQR_line_MHz": 3.57}, "Mn5": {"Vzz_1e21_V_per_m2": 1.72, "asymmetry": 0.75, "Vzz_axis": "at 62° to its shortest bond (to O)", "isotope": "55Mn", "quadrupole_coupling_size_MHz": 13.7, "highest_NQR_line_MHz": 3.78}, "Mn6": {"Vzz_1e21_V_per_m2": 1.7, "asymmetry": 0.79, "Vzz_axis": "at 59° to its shortest bond (to O)", "isotope": "55Mn", "quadrupole_coupling_size_MHz": 13.6, "highest_NQR_line_MHz": 3.73}, "O1": {"Vzz_1e21_V_per_m2": -8.05, "asymmetry": 0.1, "isotope": "17O", "quadrupole_coupling_size_MHz": 4.98, "highest_NQR_line_MHz": 1.49}, "O2": {"Vzz_1e21_V_per_m2": 14.4, "asymmetry": 0.07, "isotope": "17O", "quadrupole_coupling_size_MHz": 8.92, "highest_NQR_line_MHz": 2.67}, "O3": {"Vzz_1e21_V_per_m2": -3.48, "asymmetry": 0.02, "isotope": "17O", "quadrupole_coupling_size_MHz": 2.15, "highest_NQR_line_MHz": 0.646}, "O4": {"Vzz_1e21_V_per_m2": -8.1, "asymmetry": 0.11, "isotope": "17O", "quadrupole_coupling_size_MHz": 5.02, "highest_NQR_line_MHz": 1.5}, "O5": {"Vzz_1e21_V_per_m2": 14.9, "asymmetry": 0.11, "isotope": "17O", "quadrupole_coupling_size_MHz": 9.25, "highest_NQR_line_MHz": 2.77}, "O6": {"Vzz_1e21_V_per_m2": -7.95, "asymmetry": 0.1, "isotope": "17O", "quadrupole_coupling_size_MHz": 4.92, "highest_NQR_line_MHz": 1.47}, "O7": {"Vzz_1e21_V_per_m2": -3.49, "asymmetry": 0.06, "isotope": "17O", "quadrupole_coupling_size_MHz": 2.16, "highest_NQR_line_MHz": 0.648}, "O8": {"Vzz_1e21_V_per_m2": -3.46, "asymmetry": 0.09, "isotope": "17O", "quadrupole_coupling_size_MHz": 2.14, "highest_NQR_line_MHz": 0.641}, "O9": {"Vzz_1e21_V_per_m2": 14.1, "asymmetry": 0.1, "isotope": "17O", "quadrupole_coupling_size_MHz": 8.74, "highest_NQR_line_MHz": 2.62}, "O10": {"Vzz_1e21_V_per_m2": -3.36, "asymmetry": 0.06, "isotope": "17O", "quadrupole_coupling_size_MHz": 2.08, "highest_NQR_line_MHz": 0.624}, "O11": {"Vzz_1e21_V_per_m2": -3.52, "asymmetry": 0.06, "isotope": "17O", "quadrupole_coupling_size_MHz": 2.18, "highest_NQR_line_MHz": 0.654}, "O12": {"Vzz_1e21_V_per_m2": -3.47, "asymmetry": 0.1, "isotope": "17O", "quadrupole_coupling_size_MHz": 2.15, "highest_NQR_line_MHz": 0.644}, "O13": {"Vzz_1e21_V_per_m2": -3.41, "asymmetry": 0.06, "isotope": "17O", "quadrupole_coupling_size_MHz": 2.11, "highest_NQR_line_MHz": 0.633}, "O14": {"Vzz_1e21_V_per_m2": -8.02, "asymmetry": 0.08, "isotope": "17O", "quadrupole_coupling_size_MHz": 4.96, "highest_NQR_line_MHz": 1.49}, "O15": {"Vzz_1e21_V_per_m2": 14.4, "asymmetry": 0.03, "isotope": "17O", "quadrupole_coupling_size_MHz": 8.94, "highest_NQR_line_MHz": 2.68}, "O16": {"Vzz_1e21_V_per_m2": 14.3, "asymmetry": 0.02, "isotope": "17O", "quadrupole_coupling_size_MHz": 8.84, "highest_NQR_line_MHz": 2.65}, "O17": {"Vzz_1e21_V_per_m2": -8.21, "asymmetry": 0.12, "isotope": "17O", "quadrupole_coupling_size_MHz": 5.08, "highest_NQR_line_MHz": 1.52}, "O18": {"Vzz_1e21_V_per_m2": -3.43, "asymmetry": 0.01, "isotope": "17O", "quadrupole_coupling_size_MHz": 2.12, "highest_NQR_line_MHz": 0.637}, "O19": {"Vzz_1e21_V_per_m2": 14.7, "asymmetry": 0.1, "isotope": "17O", "quadrupole_coupling_size_MHz": 9.1, "highest_NQR_line_MHz": 2.73}, "O20": {"Vzz_1e21_V_per_m2": -7.98, "asymmetry": 0.1, "isotope": "17O", "quadrupole_coupling_size_MHz": 4.94, "highest_NQR_line_MHz": 1.48}}}, "ground_state": {"method": "r²SCAN+U+rVV10", "program": "dft", "energy_above_hull_meV_per_atom": 76, "magnetic_order": "ferrimagnetic", "kind_of_order_is_decided_in_this_method": false}, "notes_on_the_results": {"notes": ["By Löwdin's projections, Mn1's d orbitals hold 4.97 electrons, and dxy + dx²−y² − (dxz + dyz)/2 − dz² is −0.01, with z along the axis of Vzz; Mn2's d orbitals hold 4.97 electrons, and dxy + dx²−y² − (dxz + dyz)/2 − dz² is 0.00, with z along the axis of Vzz; Mn3's d orbitals hold 4.97 electrons, and dxy + dx²−y² − (dxz + dyz)/2 − dz² is −0.01, with z along the axis of Vzz. These counts move charge from anions to cations, so they compare only between sites with like neighbours, and to about 0.03 electron. A positive imbalance makes Vzz more positive, but uneven p orbitals, which aren't counted, often outweigh it.", "The remaining notes are on the crystal's structure and ground state.", "The crystal's relaxation moved far from the starting structure.", "The crystal's relaxation began in space group R-3 with 28 atoms in the primitive cell, and didn't keep that symmetry.", "The crystal holds O₂ or O₃ units that are hardly reduced. They gain from oxygen's fitted energy without having reacted, so it looks more stable than it is.", "The magnetic order is undecided, since the lowest states are too close to rank with confidence."]}, "run_times": {"this_property": ["r²SCAN+U+rVV10 single point with electric field gradients (28 atoms, 100 k-points, spin-polarised): 21 min on 4 vCPUs (Intel Xeon).", "r²SCAN+U+rVV10 single point (28 atoms, 100 k-points, spin-polarised): 3.2 min on 16 vCPUs (Intel Xeon).", "Together these used 2.3 vCPU-hours."]}}